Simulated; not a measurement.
{"formula": "HfNi5", "space_group": "F-43m", "property": "shifts of the vibrations at Γ with pressure", "method": {"name": "harmonic modes at Γ, from force constants by displacements in r²SCAN, in cells with 2% less and more volume, with the shape and atoms relaxed, in the same magnetic order", "program": "The DFT code, with our own scripts for the modes and their slopes", "known_error": "In our only test on a metal, Sb, the slope was nearly twice the measured one, while in 14 insulators without moments, half of 62 measured slopes, all under 10 cm⁻¹ per GPa, were met within 0.4."}, "notes": ["Those differ slightly, which adds to the error of any difference between the runs, and can by itself fail a check.", "A Grüneisen parameter is −d ln ν/d ln V, and a slope is that times the frequency over the bulk modulus, both at zero pressure and 0 K.", "In our tests, two codes' Grüneisen parameters differed by up to 0.15 for lines above 170 cm⁻¹, and mostly by up to 0.4 for those from 90 to 150, and none under 90 was compared. For a line near 90 cm⁻¹ that pressure softens fast, they were −5.9 and −4.4.", "In our tests on 20 non-magnetic metals in r²SCAN, 1.5 times the k-points along each axis changed the highest line's Grüneisen parameter by 3% or less in 18, and by 10 and 14% in the other two.", "The k-points can move a metal's low modes far: in our tests a denser mesh raised one by half in one metal, and made a large imaginary one real in another.", "The values leave out spin–orbit coupling.", "The remaining notes are on the crystal's structure and ground state.", "r²SCAN can give a metal moments that are too large, or that the real one lacks, and can choose the wrong order."], "caution": "Some of these results are doubtful; see the notes after them.", "structure": {"cell": {"a": 6.618}, "sites": [["Hf", "4a", 0, 0, 0], ["Ni", "4c", 0.25, 0.25, 0.25], ["Ni", "16e", 0.6237, 0.6237, 0.6237]], "relaxed_in": "r²SCAN", "starting_structure": "a calculated one from the Materials Project"}, "values": {"highest_mode_slope_cm-1_per_GPa": 3.9, "highest_mode_gruneisen_parameter": 1.96, "least_gruneisen_parameter_of_modes_from_50_cm-1": 0.6, "modes": [{"frequency_cm-1": 106, "symmetry": "T1", "allowed_in": "neither Raman nor infrared", "gruneisen_parameter": 0.6, "slope_cm-1_per_GPa": 0.3, "kinetic_energy_and_motion": "Ni 100%"}, {"frequency_cm-1": 143, "symmetry": "T2", "allowed_in": "Raman and infrared", "gruneisen_parameter": 2.8, "slope_cm-1_per_GPa": 1.9, "kinetic_energy_and_motion": "Ni 100%"}, {"frequency_cm-1": 151, "symmetry": "T2", "allowed_in": "Raman and infrared", "gruneisen_parameter": 2.0, "slope_cm-1_per_GPa": 1.5, "kinetic_energy_and_motion": "Hf 61%, Ni 39%"}, {"frequency_cm-1": 248, "symmetry": "E", "allowed_in": "Raman", "gruneisen_parameter": 1.74, "slope_cm-1_per_GPa": 2.1, "kinetic_energy_and_motion": "Ni 100%"}, {"frequency_cm-1": 308, "symmetry": "T2", "allowed_in": "Raman and infrared", "gruneisen_parameter": 1.88, "slope_cm-1_per_GPa": 2.8, "kinetic_energy_and_motion": "Ni 99%"}, {"frequency_cm-1": 410, "symmetry": "A1", "allowed_in": "Raman", "gruneisen_parameter": 1.96, "slope_cm-1_per_GPa": 3.9, "kinetic_energy_and_motion": "Ni 100%"}], "bulk_modulus_GPa": 204}, "ground_state": {"method": "r²SCAN", "program": "dft", "energy_above_hull_meV_per_atom": 19, "magnetic_order": "ferromagnetic"}, "notes_on_the_results": {"notes": ["If it's really a metal, free electrons largely hide the infrared lines.", "A separate calculation of its harmonic spectrum, by frozen waves, found no imaginary mode at its own wavevectors.", "The remaining notes are on the crystal's structure and ground state.", "Learned potentials relaxed some other structures of this formula and put them higher, and DFT didn't calculate them, so one may still be lower."]}, "run_times": {"this_property": ["r²SCAN relaxation in a fixed cell (6 atoms, 11×11×11 k-mesh, spin-polarised, 3 steps): 14 s on 16 vCPUs (AMD EPYC).", "r²SCAN relaxation in a fixed cell, 2 runs (6 atoms, 11×11×11 k-mesh, spin-polarised): 27 s (2 steps) and 48 s (3 steps) on 16 vCPUs (AMD EPYC).", "r²SCAN finite-difference Γ-point phonons with their ground state, 3 runs (6 atoms, 11×11×11 k-mesh, spin-polarised): 3.1 to 3.2 min each on 16 vCPUs (AMD EPYC), summing to 9.4 min.", "Together these used 2.9 vCPU-hours."]}}